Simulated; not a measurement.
{"formula": "SrTiO3", "space_group": "P4mm", "property": "electric field gradients and quadrupole couplings", "method": {"name": "r²SCAN", "program": "dft", "known_error": "In our tests on 74 crystals, 83 quadrupole couplings of various elements lay typically 10% from the measured ones, and within 25% four times in five, though small ones can be far off."}, "notes": ["The gradients are for atoms at rest. Vzz is the tensor's principal value of largest size. A coupling is the size of eQVzz/h, for the isotope's tabulated quadrupole moment Q (Stone, IAEA, INDC(NDS)-0833, 2021). A site's number counts its element's sites in the structure's order.", "The remaining notes are on the crystal's structure and ground state.", "The gap in r²SCAN is typically 20 to 30% too narrow, by our tests."], "structure": {"cell": {"a": 3.904, "c": 3.922}, "sites": [["Sr", "1a", 0, 0, 0], ["Ti", "1b", 0.5, 0.5, 0.4965], ["O", "1b", 0.5, 0.5, 0.0161], ["O", "2c", 0.5, 0, 0.516]], "relaxed_in": "r²SCAN", "starting_structure": "a calculated one from the Open Quantum Materials Database"}, "values": {"sites": {"Sr": {"Vzz_1e21_V_per_m2": -0.006, "asymmetry": 0.0, "isotope": "87Sr", "quadrupole_coupling_size_MHz": 0.046, "highest_NQR_line_MHz": 0.008}, "Ti": {"Vzz_1e21_V_per_m2": 0.28, "asymmetry": 0.0, "Vzz_axis": "along c (towards a neighbouring O)", "isotope": "49Ti", "quadrupole_coupling_size_MHz": 1.67, "highest_NQR_line_MHz": 0.358}, "O1": {"Vzz_1e21_V_per_m2": 1.41, "asymmetry": 0.0, "isotope": "17O", "quadrupole_coupling_size_MHz": 0.872, "highest_NQR_line_MHz": 0.262}, "O2": {"Vzz_1e21_V_per_m2": 1.68, "asymmetry": 0.04, "isotope": "17O", "quadrupole_coupling_size_MHz": 1.04, "highest_NQR_line_MHz": 0.313}}}, "ground_state": {"method": "r²SCAN", "program": "dft", "energy_above_hull_meV_per_atom": 0, "magnetic_order": "none"}, "run_times": {"this_property": ["r²SCAN single point with electric field gradients (5 atoms, 588 k-points): 3 s on 4 vCPUs (AMD EPYC)."]}}